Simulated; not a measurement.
{"formula": "ZrZn2", "space_group": "Fd-3m", "property": "relaxed structure and ground state", "method": {"name": "revPBE", "program": "dft", "in_general": "The crystal is relaxed with density functional theory in a plane-wave PAW code, using revPBE, a GGA functional, with spin. DFT starts from a learned potential's guess (PET-MAD or PET-OMat) where that lies near the starting structure, and from the starting structure too where the guess goes far. A few collinear magnetic orders are tried wherever a moment survives, and the relaxation keeps the starting symmetry unless such an order lowers it. All this is at 0 K, for perfectly ordered crystals, without zero-point energy, spin–orbit coupling, a Hubbard U or long-range dispersion forces."}, "structure": {"origin_choice": 2, "cell": {"a": 7.453}, "sites": [["Zr", "8a", 0.125, 0.125, 0.125], ["Zn", "16d", 0.5, 0.5, 0.5]], "relaxed_in": "revPBE", "starting_structure": "a measured one from the Crystallography Open Database", "before_relaxation": {"space_group": "Fd-3m", "origin_choice": 2, "cell": {"a": 7.397}, "sites": [["Zr", "8a", 0.125, 0.125, 0.125], ["Zn", "16d", 0.5, 0.5, 0.5]]}}, "values": {"volume_Å3_per_atom": 17.25, "density_g_per_cm3": 7.12, "formation_energy_eV_per_atom": -0.293, "band_gap_eV": 0.0, "magnetic_order": "ferromagnetic", "net_spin_moment_μB_per_formula_unit": 0.93, "largest_atomic_spin_moment_μB": 0.58}, "measured": ["Measured at an unlisted temperature: a = 7.397 Å (Schreurs et al., Materials Research Bulletin 24, 1141, 1989; COD 1540924). The relaxed volume is 2.3% larger."], "notes_on_the_results": {"notes": ["Relaxed ZrZn₂: space group Fd-3m, 6 atoms in the primitive cell, 17.25 Å³ per atom, 7.12 g/cm³", "Neighbours: Zr has 12 Zn at 3.09 Å and 4 Zr at 3.23 Å. Zn has 6 Zn at 2.63 Å and 6 Zr at 3.09 Å [icosahedron].", "Formation energy: −0.293 eV per atom, from hcp Zr (space group P6_3/mmc) and hcp Zn (space group P6_3/mmc).", "Magnetism: ferromagnetic, with a net moment of 0.93 μB per formula unit (μ₀M = 0.209 T). The moments within atomic spheres, whose radii are about 0.4 of each atom's shortest bond and so grow with it, are Zr 0.58 μB.", "This is the lowest state found from seven collinear starts. On the structure relaxed from parallel spins, rougher runs with fewer k-points give the states these energies in meV per Zr, by the share of Zr–Zr pairs that are opposed: parallel, 0; 1/4 at 3.23 Å and 7/12 at 6.18 Å (0.5 μB on Zr), +28; 1/4 at 3.23 Å and 3/4 at 6.18 Å (0.5 μB on Zr), +34; half at 3.23 Å and half at 6.18 Å (0.3 μB on Zr), +46. With each relaxed and with the full k-points, the best other state of short period lies 30 meV per Zr higher. An order that turns over less often, as with two layers up and two down, or unevenly, as with one spin in four, lies closer to parallel spins, at +28 meV per Zr in the rougher runs, but isn't counted as the best other state. The list leaves out further states, from +51 up.", "Band gap (revPBE): none, so it is a metal. The density of states at the Fermi level, averaged over about 0.1 eV, is 0.59 per eV per atom. Its spin polarisation is 29%, in favour of the minority spin."]}, "run_times": {"this_calculation": ["revPBE single point, 9 runs: from 3 s (6 atoms, 7×7×7 k-mesh, light settings) to 11 s (12 atoms, 216 k-points, spin-polarised, light settings) on 4 vCPUs (AMD EPYC), summing to 54 s.", "revPBE single point, 2 runs (spin-polarised): 11 s (24 atoms, 108 k-points, light settings) and 11 s (12 atoms, 500 k-points) on 16 vCPUs.", "revPBE relaxation (6 atoms, 7×7×7 k-mesh, spin-polarised, 5 steps): 6 s on 4 vCPUs (AMD EPYC).", "revPBE relaxation (12 atoms, 196 k-points, spin-polarised, 4 steps): 17 s on 16 vCPUs (Intel Xeon).", "revPBE single point (6 atoms, 7×7×7 k-mesh, spin-polarised, light settings): 6 s on 4 vCPUs (AMD EPYC).", "revPBE single point with band energies (6 atoms, 1,024 k-points, bands at 83 k-points, spin-polarised): 9 s on 4 vCPUs (AMD EPYC).", "Together these used 15 vCPU-minutes."]}}